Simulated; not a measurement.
{"formula": "CaLaMg2Sn2", "space_group": "P-3m1", "property": "Mössbauer parameters", "of": {"nucleus": "119Sn"}, "method": {"name": "r²SCAN", "program": "dft", "known_error": "In our tests its isomer shifts missed 27 measured ones by 0.12 mm/s on average, and its splittings were typically a quarter off, and too large for tin(II)."}, "notes": ["The parameters are for atoms at rest. Velocities are for the γ ray of 23.87 keV. The splitting has the sign of eQVzz, for the excited level's tabulated quadrupole moment Q of −132 mb (Stone, IAEA, INDC(NDS)-0833, 2021).", "The isomer shift is against CaSnO₃ or SnO₂, from the density at the nucleus by a straight line that is fitted to the measured shifts of 27 sites. How well it ranks similar crystals hasn't been tested.", "Spin–orbit coupling is left out, which can move the gradients at and beside Sn. In our tests it moved some heavy elements' by next to nothing, and Bi's in Bi₂Se₃ by over half."], "values": {"sites": {"Sn": {"isomer_shift_mm_per_s": 1.77, "quadrupole_splitting_mm_per_s": -0.16, "Vzz_1e21_V_per_m2": 1.91, "asymmetry": 0, "Vzz_axis": "along c"}}}, "structure": {"cell": {"a": 4.952, "c": 7.632}, "sites": [["Ca", "1a", 0, 0, 0], ["La", "1b", 0, 0, 0.5], ["Mg", "2d", "1/3", "2/3", 0.2103], ["Sn", "2d", "1/3", "2/3", 0.7594]], "relaxed_in": "r²SCAN", "starting_structure": "a calculated one from the Alexandria database"}, "ground_state": {"method": "r²SCAN", "program": "dft", "energy_above_hull_meV_per_atom": 43, "magnetic_order": "none"}, "notes_on_the_results": {"notes": ["By Löwdin's projections, Sn's valence shell holds 1.51 s and 3.80 p electrons, of which the p orbital along the axis of Vzz holds 1.28 electrons, and the two across it 1.26 each on average. These counts move charge from anions to cations, so they compare only between sites with like neighbours, and to about 0.03 electron. In our tests an imbalance of under 0.2 electron followed the gradient poorly. In a few test crystals an s electron was worth about +3.6 mm/s of shift, and a p electron −0.4."]}, "run_times": {"this_property": ["r²SCAN single point with electric field gradients (6 atoms, 3,087 k-points): 10 s on 16 vCPUs (AMD EPYC).", "r²SCAN single point with electric field gradients (6 atoms, 1,521 k-points): 18 s on 4 vCPUs (AMD EPYC).", "r²SCAN single point (6 atoms, 700 k-points): 15 s on 4 vCPUs (AMD EPYC).", "Together these used 4.9 vCPU-minutes."]}}